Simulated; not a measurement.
{"formula": "Mg2Pd3P", "space_group": "R-3m", "property": "optical response and colour of a metal", "method": {"name": "r²SCAN", "program": "dft", "known_error": "In our tests on 21 metals, its reflectance near 633 nm missed the measured one by 4 percentage points in the median, but by 19 to 28 in copper, TiN and AuAl₂, and in an earlier test by 38 in VN."}, "notes": ["The spectrum is that of independent particles, without local fields or spin–orbit coupling. The free electrons' damping isn't calculated, but taken as 0.1 eV. The transitions between bands are smeared by 0.1 eV, and their lifetimes, which would smooth peaks and dips, are left out.", "A reflectance is a flat surface's at normal incidence, and the colour is that of its mirror reflection in daylight. They and ε are means over polarisations. The film is free-standing and has that mean ε, and the sunlight is AM1.5G. The sphere is far smaller than the wavelength, and a value for a range is a mean over photon energy.", "The lowest plasmon is taken as the first energy at which ε₁ rises through zero with an ε₂ under 2, or under 5 if that zero is sharp. The strongest peak of energy loss can lie far higher. Over 8 eV ε₁ often grazes zero, so the plasmon can be many eV wide, and another zero could have counted. Its energy hasn't been tested against measurement."], "structure": {"cell": {"a": 5.439, "c": 11.107}, "sites": [["Mg", "6c", 0, 0, 0.3724], ["Pd", "9d", 0.5, 0, 0.5], ["P", "3a", 0, 0, 0]], "relaxed_in": "r²SCAN", "starting_structure": "a calculated one from the Alexandria database"}, "values": {"unscreened_plasma_energy_of_free_electrons_eV": 5.19, "least_unscreened_plasma_energy_over_polarisations_eV": 4.44, "polarisation_of_plasmon_and_onset": "along c", "lowest_plasmon_eV": 13.23, "interband_onset_eV": null, "reflectance_percent": {"450 nm": 50, "550 nm": 57, "633 nm": 61, "650 nm": 62}, "permittivity_at_633_nm": {"ε1": -8.5, "ε2": 18}, "interband_ε2": {"0.5 eV": 24, "0.75 eV": 17, "1 eV": 19, "1.25 eV": 22, "1.5 eV": 27, "2 eV": 17, "3 eV": 9.4, "5 eV": 5.4}, "plasmonic_quality_−ε1/ε2_at_633_nm": 0.47, "colour_CIELAB": {"L*": 80, "a*": 1, "b*": 6, "C*": 7}, "sunlight_absorbed_by_an_opaque_piece_percent": 41, "daylight_through_a_10_nm_film_percent": 30, "width_of_hyperbolic_range_eV": 0.0, "absorption_of_a_small_sphere_in_water_um2_per_um3": {"400 to 700 nm": 20, "700 to 1350 nm": 5.3}, "mean_interband_ε2_from_800_to_2500_nm": 21}, "ground_state": {"method": "r²SCAN", "program": "dft", "energy_above_hull_meV_per_atom": 56, "magnetic_order": "none"}, "notes_on_the_results": {"notes": ["The free electrons' plasma energy is 5.19 eV (4.4 across c and 6.4 along c). The plasmon is given for light polarised along c, where the crystal conducts best. That polarisation's ε₁ first rises through zero at 6.07 eV, but with an ε₂ of 5.1 that is too damped to count as a plasmon. The lowest zero that is sharp, or has little loss, is the plasmon at 13.23 eV.", "Up to 8 eV, the mean ε₂ of the transitions between bands has a local peak of 28 at 1.6 eV. For light polarised along c, the ε₂ of the transitions between bands is already over 1 at 0.3 eV, the lowest energy that is looked at, so no onset is given. A clear window, in which it stays under 1 just above the plasmon, is looked for only where the plasmon lies under 5 eV.", "At 633 nm, by axis, ε is −4.3 + 16i across c and −17 + 23i along c. Depending on the polarisation, it reflects 56% across c and 72% along c, a contrast of 16 points.", "The absorption of a small sphere of it in water has no strong, clear peak between 0.5 and 5 eV, but rises to 82 μm² per μm³ by 5 eV. The sphere's plasmon needs ε₁ near −3.5 and a small ε₂.", "From 0.98 eV to 1.61 eV, ε₁ is negative for one polarisation and positive for another, and that is the widest of several such stretches. But to count as hyperbolic it has to be larger in size than ε₂ in both, and no such range is 0.05 eV wide. Within that stretch it comes nearest at 1.28 eV, where ε is 8.8 + 21i across c and −13 + 29i along c."]}, "run_times": {"this_property": ["r²SCAN single point with independent-particle optics (6 atoms, 676 k-points, 338-point k-mesh for the optics, 86 bands, k·p interpolation between the k-points): 51 s on 4 vCPUs (AMD EPYC)."]}}